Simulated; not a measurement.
{"formula": "AcPtI", "space_group": "P-3m1", "property": "band gap", "method": {"name": "HSE06, without phonons or spin–orbit coupling, but for the values that name the coupling", "program": "dft", "known_error": "In our tests on nine compounds of Pd, Pt or Ir without moments, none an oxide, fluoride or chloride, HSE06 missed the measured gap by 0.3 eV on average, either way."}, "notes": ["HSE06's band edges were sought on its k-mesh, at points where the ground state's bands lie at or near their edges, and where its own levels pointed to a narrower gap. So a place that symmetry doesn't fix is usually taken from those bands, and is only rough.", "The change that spin–orbit coupling makes to the gap is from HSE06 made self-consistent with it.", "Coordinates of k are in the reciprocal axes of the conventional cell."], "structure": {"cell": {"a": 4.527, "c": 11.768}, "sites": [["Pt", "2d", "1/3", "2/3", 0.0304], ["Ac", "2c", 0, 0, 0.1689], ["I", "2d", "1/3", "2/3", 0.6417]], "relaxed_in": "r²SCAN+rVV10", "starting_structure": "a calculated one from the Alexandria database"}, "values": {"band_gap_eV": 0.95, "gap_type": "indirect", "valence_top_at": "near k = (0, 0.3, 0.39)", "conduction_bottom_at": "K", "least_direct_gap_eV": 1.17, "least_direct_gap_at": "near k = (0, 0.3, 0.39)", "band_gap_with_spin_orbit_eV": 0.9, "least_direct_gap_with_spin_orbit_eV": 1.13}, "ground_state": {"method": "r²SCAN+rVV10", "program": "dft", "energy_above_hull_meV_per_atom": 11, "band_gap_eV": 0.95, "band_gap_with_spin_orbit_eV": 0.9, "magnetic_order": "none"}, "notes_on_the_results": {"notes": ["The remaining notes are on the crystal's structure and ground state.", "The crystal's relaxation began in space group C2/m with 6 atoms in the primitive cell, and ended within 0.03 Å of the higher symmetry of space group P-3m1."]}, "run_times": {"this_property": ["HSE06 single point with band energies, 2 runs (6 atoms): 18 s (30 k-points, bands at 2 k-points) and 34 s (72 k-points, bands at 10 k-points) on 16 vCPUs (AMD EPYC).", "HSE06+SOC single point with band energies (6 atoms, 30 k-points, bands at 2 k-points): 6.6 min on 32 vCPUs (AMD EPYC).", "Together these used 3.7 vCPU-hours."]}}